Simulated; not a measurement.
{"formula": "Cr3Rh", "space_group": "Pm-3n", "property": "lattice thermal conductivity", "of": {"temperature_K": 300}, "method": {"name": "the phonons' Boltzmann equation with three-phonon, four-phonon and isotope scattering but none by electrons or spins, and wave-like tunnelling between branches, on forces from r²SCAN", "program": "The DFT code, phono3py 4.13 and FourPhonon 1.3, with our own scripts for the force constants", "known_error": "Our test against measurement left out runs that failed such a check."}, "notes": ["Its metals are perfectly ordered here, and a real alloy of them may not be. The conductivity is the ordered model's. Scattering by disorder is left out, so the disordered alloy's may be several times lower, above all where it mixes unlike masses.", "The supercells' electrons are smeared by 0.2 eV, which weakens any anomaly that comes from the Fermi surface.", "Wavevectors q are in the reciprocal axes of the conventional cell.", "The remaining notes are on the crystal's structure and ground state.", "r²SCAN puts the magnetic metals Cr, Fe and Co too low in energy beside many of their compounds, so one that has been made can seem unstable, most of all where that element is among its competing phases.", "r²SCAN can give a metal moments that are too large, or that the real one lacks, and can choose the wrong order."], "caution": "Some of these results are doubtful; see the notes after them.", "structure": {"cell": {"a": 4.747}, "sites": [["Cr", "6c", 0.25, 0, 0.5], ["Rh", "2a", 0, 0, 0]], "relaxed_in": "r²SCAN", "starting_structure": "a calculated one from the Materials Project"}, "values": {"conductivity_W_per_m_K": null}, "ground_state": {"method": "r²SCAN", "program": "dft", "energy_above_hull_meV_per_atom": 142, "magnetic_order": "antiferromagnetic"}, "notes_on_the_results": {"notes": ["The conductivity isn't settled, since the fitted force constants miss the cubic forces by 31.5%, where the limit is 25%. That is a failure of the fit, which in a magnet or a metal can come of the electrons changing their state as the atoms move.", "The solution itself came to 17.1 W/(m K), as a mean over directions. That and the figures below may be far off, and count as no values. The force constants were fitted to the forces in 62 randomly displaced supercells, without the long-range forces of Born charges, which need a gap.", "The forces are those of the antiferromagnetic state that was calculated, at 0 K. Its spins then have less symmetry than the crystal, so the fit averages the force constants over their domains, and misses the harmonic forces by 10.3%. Heat that the spins carry is left out, and so is their scattering of phonons. That scattering would lower the lattice's part, above all where the spins are disordered. In r²SCAN the crystal has no gap, or one of under 0.1 eV. Heat that electrons carry, which is most of a good metal's, is left out, and so is their scattering of phonons. In our test, InAs, InSb and black phosphorus, whose calculated gaps are under 0.1 eV, came within 13% of their measured conductivities. Cu, TiC and θ-TaN came within 15% of the lattice's part in published calculations that have that scattering, but W was 4 times as high. Al was about 2 to 3.5 times as high as published even without it. TiN, HfN, TaC and NbC, which were checked for their high values, were 4 to 9 times as high as published lattice parts.", "The heat capacity is 2.88 MJ/(m³ K). In displacements as large as classical thermal motion's, the cubic forces are 14% of the harmonic ones. The strongest bonds set that figure, which says little of a loosely held atom. Over all the modes, most of which carry little heat, the phonons' widths are on average 0.5% of their frequencies. Four-phonon collisions make 6% of the scattering of those that carry the heat.", "Half of the heat is carried by phonons below 110 cm⁻¹, and nine tenths below 208, in a spectrum that reaches 277. Half is carried by free paths of over 24 nm, in modes that hold 5.5% of the heat capacity. Half is carried by phonons that are faster than 2.2 km/s, and half by those that live longer than 13 ps. These medians follow whichever modes still carry the heat, so more scattering can raise them.", "By frequency, in steps of 25 cm⁻¹ from zero, the shares of the heat are 4, 16, 10, 12, 14, 3, 7, 17 and 14%, with 3% above 225. By branch, counted from the lowest at each wavevector, the first 6 carry 17, 16, 20, 2, 2 and 1%, and the other 18 together 41%.", "These are the 8 modes with the largest shares of the heat on this mesh of 1,331 wavevectors, each with its number of equivalent wavevectors, its frequency, speed and lifetime, and their joint share: branch 3 at q = (1/11, 0, 0), ×6, 37 cm⁻¹, 5.6 km/s, 66 ps, 4.0%; branch 3 at q = (1/11, 1/11, 0), ×12, 48 cm⁻¹, 5.2 km/s, 38 ps, 3.3%; branch 2 at q = (1/11, 1/11, 0), ×12, 33 cm⁻¹, 3.5 km/s, 50 ps, 2.1%; branch 1 at q = (1/11, 1/11, 0), ×12, 27 cm⁻¹, 3.1 km/s, 65 ps, 2.0%; branch 1 at q = (1/11, 0, 0), ×6, 19 cm⁻¹, 3.0 km/s, 110 ps, 1.9%; branch 2 at q = (1/11, 0, 0), ×6, 19 cm⁻¹, 3.0 km/s, 110 ps, 1.9%; branch 3 at q = (2/11, 1/11, 0), ×24, 76 cm⁻¹, 4.9 km/s, 13 ps, 1.6%; branch 3 at q = (2/11, 1/11, 1/11), ×24, 81 cm⁻¹, 4.8 km/s, 13 ps, 1.4%. The modes nearest Γ also stand for the longer waves that the mesh misses, so their shares, and those of the lowest frequencies, depend on the mesh.", "It would be 7% higher without four-phonon scattering, 7% higher with one isotope of each element, and 2% lower by relaxation times, which treat every collision as resisting the flow. Tunnelling between modes gives 2% of it, or 0.35 W/(m K), which is left out of the shares of the heat above. Tunnelling isn't calculated again for any figure in grains, with one isotope or without four-phonon scattering. Our own correction for the longest sound waves, which phono3py's mesh samples poorly, gives 7% of the conductivity. In grains of 100 nm, whose walls scatter every phonon, it is 12.0 W/(m K), or 70% as much.", "A separate calculation of its harmonic spectrum, by frozen waves, found no imaginary mode at its own wavevectors.", "The remaining notes are on the crystal's structure and ground state.", "In its magnetic order, a distortion strains the crystal by up to 1.1%, which is averaged out in the structure that is given."]}, "run_times": {"this_property": ["Drawing of randomly displaced supercells: 1 s on 4 vCPUs (AMD EPYC).", "r²SCAN single point, 66 runs (spin-polarised): from 24 s (24 atoms, 48 k-points) to 3.0 min (40 atoms, 128 k-points) on 16 vCPUs (AMD EPYC), summing to 74 min.", "phono3py and FourPhonon, phonon Boltzmann transport with three-phonon scattering and randomly sampled four-phonon processes, after a fit of force constants to given forces (8 atoms, 1,331 three-phonon q-points): 64 s on 16 vCPUs (Intel Xeon).", "Together these used 20 vCPU-hours."]}}